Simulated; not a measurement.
{"formula": "GdAgGe", "space_group": "P-62m", "property": "sound speeds, the Debye temperature, and rough estimates of the thermal conductivity", "method": {"name": "Christoffel's equation for sound, starting from the crystal as relaxed in revPBE+D3", "program": "dft", "run_in": "revPBE+D3", "by_quantity": ["Debye temperature, longitudinal speed of sound, transverse speed of sound: revPBE+D3, from the elastic constants"], "in_general": "The elastic constants, from strained cells in the ground state's own method, give the speeds and the Debye temperature. Cahill's model gives the conductivity of a glass, and Slack's formula a rough one for the crystal, with no scattering calculated and the anharmonicity guessed from Poisson's ratio. In our test on 51 measured crystals, with r²SCAN's elastic constants, Slack's was typically off by a factor of 2.6, either way. The ground state's own program gives the stresses. Our own scripts fit the elastic constants to them, and apply the published formulas."}, "structure": {"cell": {"a": 7.061, "c": 4.198}, "sites": [["Gd", "3f", 0.4175, 0, 0], ["Ag", "3g", 0.7511, 0, 0.5], ["Ge", "1a", 0, 0, 0], ["Ge", "2d", "1/3", "2/3", 0.5]], "relaxed_in": "revPBE+D3", "starting_structure": "a measured one from the Crystallography Open Database"}, "values": {"longitudinal_sound_speed_of_a_polycrystal_in_km/s": 4.24, "shear_sound_speed_of_a_polycrystal_in_km/s": 2.46, "Debye_mean_of_the_sound_speeds_in_km/s": 2.72, "highest_sound_speed_in_any_direction_in_km/s": 4.45, "lowest_sound_speed_in_any_direction_in_km/s": 2.14, "acoustic_impedance_of_a_polycrystal_in_MRayl": 39.3, "Debye_temperature_from_the_elastic_constants_in_K": 298, "least_lattice_thermal_conductivity_at_300_K_by_Cahill's_model_in_W/(m_K)": 0.65, "lattice_thermal_conductivity_at_300_K_by_Slack's_formula_in_W/(m_K)": null}, "notes_on_the_results": {"notes": ["Sound, from the elastic constants by the DFT code's revPBE+D3: in a polycrystal 4.24 km/s lengthwise and 2.46 in shear, from a bulk modulus of 91.5 GPa, a shear modulus of 56.3 GPa and a density of 9.28 g/cm³. Its acoustic impedance is 39.3 MRayl.", "The three waves' speeds in km/s are 4.05, 2.82 and 2.36 along a; 4.07, 2.82 and 2.82 along c. Over all directions they range from 2.14 to 4.45.", "Debye temperature: 298 K, from a mean speed of 2.72 km/s, which is over the single crystal's directions and weights the slowest waves most.", "Cahill's model gives 0.65 W/(m K) at 300 K for the conductivity that its lattice would have as a glass, which is roughly the least that it could have.", "In revPBE+D3 it is a metal, whose electrons carry and scatter heat, so Slack's estimate is left out."]}, "run_times": {"this_calculation": ["revPBE+D3 relaxation in a fixed cell for the elastic constants, 9 runs (18 atoms, 308 k-points, spin-polarised): from 7.2 min to 60 min (both of those: 5 steps) on 16 vCPUs, summing to 3.5 h."]}}